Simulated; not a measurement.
{"formula": "Na3NpSn2Te6", "space_group": "C2/m", "property": "relaxed structure and formation energy", "method": {"name": "r²SCAN+rVV10", "program": "dft", "known_error": "On compounds of Pa to Cm in our tests, with or without rVV10, it missed over 50 measured formation enthalpies by 0.07 to 0.08 eV per atom and 147 volumes by 2.2% on average."}, "notes": ["A learned potential took the relaxation's first steps, and DFT finished it. No distortion of lower symmetry was looked for, except any that an order of spins or orbitals brings, so the crystal may be unstable against one.", "The values with spin–orbit coupling rest on a further run, with no atom moved and the spins started along c. All the others leave it out. With Pa to Cm we haven't tested the coupling's effect on the formation energy against measurement, and it can differ much between functionals and between programs.", "The hull is built from a list of measured and predicted phases of these elements, in the same method. Most of those were relaxed by a learned potential and then loosely by DFT, which in a few left the potential's cell as it was.", "In our tests the cohesive energies of Th to Cm missed by up to 1 eV per atom.", "The states at the Fermi level are averaged over about 0.1 eV.", "A label such as Na1 counts that element's sites, in the structure's order.", "The formation energy is relative to bcc Na, α-Np, grey Sn and trigonal Te.", "Our list of phases has no other structure of this formula, so none was compared.", "A partly filled 5f shell has several states in r²SCAN, and a calculation can end in one that is up to 0.1 eV per atom above the lowest, with another gap and another ranking of the magnetic orders. In our tests, r²SCAN's volumes for metals with moments on uranium, plutonium or americium ran from 6% too small to 15% too large.", "The moments on neptunium are the spins alone, without the orbital moment, which opposes the spin and is usually as large or larger. The real moments on neptunium, and their order, may be quite different, and in many such metals they vanish.", "Neptunium has no stable isotope, so this crystal is radioactive.", "DFT can miss strong correlation in the 5f bands of neptunium, so the real states at the Fermi level may be quite different.", "r²SCAN+rVV10 can give a metal moments that are too large, or that the real one lacks, and can choose the wrong order."], "structure": {"cell": {"a": 7.723, "b": 13.339, "c": 7.767, "beta": 109.27}, "sites": [["Na", "2a", 0, 0, 0], ["Na", "4g", 0, 0.3281, 0], ["Np", "2d", 0, 0.5, 0.5], ["Sn", "4h", 0, 0.1654, 0.5], ["Te", "4i", 0.2521, 0, 0.7357], ["Te", "8j", 0.2411, 0.3363, 0.734]], "relaxed_in": "r²SCAN+rVV10", "before_relaxation": {"source": "a calculated one from the Alexandria database", "space_group": "C2/m", "cell": {"a": 7.826, "b": 13.552, "c": 7.848, "beta": 109.45}, "sites": [["Na", "2a", 0, 0, 0], ["Na", "4g", 0, 0.3269, 0], ["Np", "2d", 0, 0.5, 0.5], ["Sn", "4h", 0, 0.1653, 0.5], ["Te", "4i", 0.2559, 0, 0.7314], ["Te", "8j", 0.2379, 0.3388, 0.7307]]}}, "values": {"formation_energy_eV_per_atom": -0.82, "energy_above_hull_meV_per_atom": 22, "cohesive_energy_eV_per_atom": 3.34, "band_gap_eV": 0.0, "states_at_fermi_level_per_eV_per_atom": 0.33, "unenhanced_sommerfeld_coefficient_mJ_per_K2_per_mol_of_atoms": 0.77, "density_g_per_cm3": 5.76, "volume_Å3_per_atom": 31.47, "magnetic_order": "antiferromagnetic", "kind_of_order_is_decided_in_this_method": true, "net_moment_μB_per_formula_unit": 0.0, "formation_energy_with_spin_orbit_eV_per_atom": -0.812, "band_gap_with_spin_orbit_eV": 0.0, "states_at_fermi_level_with_spin_orbit_per_eV_per_atom": 0.33, "dimensions_of_bonding": 3, "is_polar": false, "nearest_neighbours_Å": {"Np–Te": 3.05, "Sn–Te": 3.11, "Na–Te": 3.21}, "neighbours": {"Na1": "6 Te (4 at 3.21 and 2 at 3.26 Å) [NaTe₆ octahedron, angles 86 to 94°]", "Na2": "6 Te (2 at 3.21, 2 at 3.22 and 2 at 3.25 Å) [NaTe₆ octahedron, angles 85 to 94°]", "Np": "6 Te at 3.05 Å [NpTe₆ octahedron]", "Sn": "6 Te (4 at 3.11 and 2 at 3.12 Å) [SnTe₆ octahedron, angles 86 to 93°]", "Te1": "1 Np at 3.05 Å, 2 Sn at 3.11 Å and 3 Na (2 at 3.25 and 1 at 3.26 Å)", "Te2": "1 Np at 3.05 Å, 2 Sn at 3.11 and 3.12 Å and 3 Na (2 at 3.21 and 1 at 3.22 Å)"}, "lowest_mixture_of_other_formulas": [{"formula": "Na4SnTe4", "space_group": "P2_12_12_1", "share_of_atoms": 0.346, "formation_energy_eV_per_atom": -0.844, "structure_is_from": "the Materials Project"}, {"formula": "NaSn4Te5", "space_group": "Immm", "share_of_atoms": 0.321, "formation_energy_eV_per_atom": -0.415, "structure_is_from": "Alexandria"}, {"formula": "NaNpTe2", "space_group": "R-3m", "share_of_atoms": 0.256, "formation_energy_eV_per_atom": -1.338, "structure_is_from": "Alexandria"}, {"formula": "NpTe3", "space_group": "Cmcm", "share_of_atoms": 0.077, "formation_energy_eV_per_atom": -0.961, "structure_is_from": "the Materials Project"}], "energy_above_that_mixture_meV_per_atom": 22}, "notes_on_the_results": {"notes": ["Through its 6 Te, each Na shares edges with 6 Na, 2 Np and 4 Sn, and corners with 2 Np and 4 Sn. Through its 6 Te, Np shares edges with 6 Na and 6 Sn, and corners with 6 Na. Through its 6 Te, Sn shares edges with 6 Na, 3 Np and 3 Sn, and corners with 6 Na."]}, "run_times": {"relaxation_and_ground_state": ["The learned potential PET-OMat, first guess at the structure, which DFT may not use (12 atoms): 19 s on 4 vCPUs (AMD EPYC).", "r²SCAN+rVV10 single point (12 atoms, 3×3×3 k-mesh, spin-polarised): 1.8 min on 4 vCPUs (Intel Xeon).", "r²SCAN+rVV10 single point, 13 runs (spin-polarised): from 45 s (12 atoms, 96 k-points, light settings) to 14 min (24 atoms, 147 k-points) on 16 vCPUs (Intel Xeon), summing to 35 min.", "r²SCAN+rVV10 relaxation (12 atoms, 96 k-points, spin-polarised, 6 steps): 3.4 min on 16 vCPUs (Intel Xeon).", "r²SCAN+rVV10 single point with band energies (24 atoms, 147 k-points, bands at 112 k-points, spin-polarised): 11 min on 16 vCPUs (Intel Xeon).", "r²SCAN+rVV10 single point with density of states (24 atoms, 36 k-points, 288-point k-mesh for the density of states, spin-polarised): 3.0 min on 16 vCPUs (Intel Xeon).", "r²SCAN+rVV10+SOC single point with density of states (24 atoms, 36 k-points, 288-point k-mesh for the density of states): 54 min on 16 vCPUs (Intel Xeon).", "Together these used 29 vCPU-hours."]}}